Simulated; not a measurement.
{"formula": "MnSb2S4", "space_group": "Pnma", "property": "magnetic ordering temperature, exchange couplings and magnons", "method": {"name": "r²SCAN fit to collinear orders' energies, with a classical Monte Carlo", "program": "The DFT code and UppASD 6.0.2", "known_error": "On insulators in our tests, it came within a quarter of the measured ordering temperature for 8 of 17, and was mostly too high."}, "notes": ["These values belong to the calculated collinear order, which may well not be the real one, and another order would have others.", "The couplings are from the energies of collinear orders, with the relaxed crystal held. 12 runs were made, in cells of up to 56 atoms. The k-meshes have 8 to 20 points.", "The model leaves out anisotropy, which can hold a collinear order against a small gain.", "The Curie–Weiss temperature is much rougher than an ordering temperature, and can have the wrong sign where couplings compete.", "A coupling's neighbours are the number of such pairs that an atom of its first site has, on average.", "With the same couplings, quantum spins S would have mean-field and Curie–Weiss temperatures (S + 1)/S times as large as these classical ones.", "For Cr, Mn, Fe and Ni, r²SCAN's couplings are about 1.2 to 2.2 times too strong (judging by Alaei et al., arXiv:2504.15764). Classical spins order too low, which partly hides that in the temperature.", "The values leave out spin–orbit coupling.", "The remaining notes are on the crystal's structure and ground state.", "A real form can lie above another if it is made at high pressure or temperature. DFT can also misrank two forms, as r²SCAN puts rutile above anatase, and hcp Co above bcc.", "A non-collinear magnetic order, of which none was calculated, may be lower.", "r²SCAN can choose the wrong magnetic order, or give one to a crystal that really has none."], "caution": "Some of these results are doubtful; see the notes after them.", "values": {"neel_temperature_K": null, "mean_field_temperature_K": null, "curie_weiss_temperature_K": -97, "model_keeps_the_order": false, "magnon_bandwidth_meV": null, "mean_spins_with_what_they_induce_μB": {"Mn": 5.0}, "chief_couplings": [{"pair": "Mn–Mn", "distance_Å": 3.81, "neighbours": 2, "spins": "opposed", "J_meV": -5.63}, {"pair": "Mn–Mn", "distance_Å": 6.71, "neighbours": 2, "spins": "half opposed", "J_meV": -4.43}, {"pair": "Mn–Mn", "distance_Å": 7.38, "neighbours": 4, "spins": "half opposed", "J_meV": -0.27}, {"pair": "Mn–Mn", "distance_Å": 7.72, "neighbours": 4, "spins": "half opposed", "J_meV": -0.95}]}, "structure": {"cell": {"a": 11.601, "b": 3.811, "c": 14.648}, "sites": [["Mn", "4c", 0.1838, 0.25, 0.1644], ["Sb", "4c", 0.0412, 0.25, 0.6183], ["Sb", "4c", 0.3583, 0.25, 0.4433], ["S", "4c", 0.0744, 0.25, 0.3149], ["S", "4c", 0.1964, 0.25, 0.7284], ["S", "4c", 0.2735, 0.25, 0.007], ["S", "4c", 0.4547, 0.25, 0.5948]], "relaxed_in": "r²SCAN", "starting_structure": "a measured one from the Crystallography Open Database"}, "ground_state": {"method": "r²SCAN", "program": "dft", "energy_above_hull_meV_per_atom": 12, "magnetic_order": "antiferromagnetic"}, "notes_on_the_results": {"notes": ["They are fitted to E = −Σ J e·e over pairs of unit vectors, so a positive J favours parallel spins. There are 5 couplings, out to 7.7 Å, which take in those of longer bonds. Of the couplings, 1 is too small to tell from none, and taken as none. The fit has no separate term for one bond within that reach. The fit misses the energies by 0.54 meV per spin, where those energies span 19 meV per spin. So large a misfit could hide weak couplings that matter, so the results are rough.", "All of one atom's couplings add up to: Mn +11.3 meV. In such a sum each counts as positive where it favours this order. In the model, parallel spins lie 18 meV per spin above this order, with the structure held.", "Cooled in UppASD, the model ends in a spiral or canted state, 1.3 meV per spin below this order. That gain is 19.3% of the cooled state's energy. In that state the Mn–Mn pairs at 6.71 Å that are parallel in this order have a mean cosine of −0.26, and the Mn–Mn pairs at 6.71 Å that are opposed in this order have a mean cosine of −0.26.", "In a classical Monte Carlo (UppASD) the cooled state orders at 22 K, against 54 K in mean field. Since that state isn't the collinear order that was calculated, neither of its temperatures is given as a value.", "The remaining notes are on the crystal's structure and ground state.", "Another structure of this formula, one from the Materials Project in space group C2/m, lies 9 meV per atom below the crystal.", "Without a U, the gap in r²SCAN of a compound with moments on an open d shell can be several times too narrow."]}, "run_times": {"this_property": ["r²SCAN single point, 9 runs (spin-polarised): from 13 s (28 atoms, 20 k-points) to 25 s (56 atoms, 8 k-points) on 16 vCPUs (AMD EPYC), summing to 3.3 min.", "r²SCAN single point, 3 runs (28 atoms, 20 k-points, spin-polarised): 46 to 69 s each on 4 vCPUs (AMD EPYC), summing to 3.0 min.", "UppASD, classical Heisenberg Monte Carlo temperature scan with the model's ground state (8 spins and 48 couplings per cell, supercells of some thousands of spins): 27 s on 16 vCPUs (AMD EPYC).", "Together these used 72 vCPU-minutes."]}}